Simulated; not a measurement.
{"formula": "Zr4PdAg", "space_group": "Cmmm", "property": "electric field gradients and quadrupole couplings", "method": {"name": "r²SCAN", "program": "our DFT code", "known_error": "In our tests on 74 crystals, 83 quadrupole couplings of various elements lay typically 10% from the measured ones, and within 25% four times in five, though small ones can be far off."}, "notes": ["The gradients are for atoms at rest. Vzz is the tensor's principal value of largest size. A coupling is the size of eQVzz/h, for the isotope's tabulated quadrupole moment Q (Stone, IAEA, INDC(NDS)-0833, 2021). A site's number counts its element's sites in the structure's order.", "The gradient at Pd is what is left of large parts that cancel. In our repeats of gradients over 0.3 × 10²¹ V/m² that passed our other checks, our DFT code's and VASP's sizes differed by over a quarter at 3 of 36 sites of Pd and 12 of 55 of Pt."], "caution": "Some of these results are doubtful; see the notes after them.", "values": {"sites": {"Zr1": {"Vzz_1e21_V_per_m2": 0.52, "asymmetry": 0.83, "isotope": "91Zr", "quadrupole_coupling_size_MHz": 2.23, "highest_NQR_line_MHz": 0.606}, "Zr2": {"Vzz_1e21_V_per_m2": 0.55, "asymmetry": 0.59, "isotope": "91Zr", "quadrupole_coupling_size_MHz": 2.32, "highest_NQR_line_MHz": 0.657}, "Pd": {"Vzz_1e21_V_per_m2": -6.79, "asymmetry": 0.11, "Vzz_axis": "along b", "isotope": "105Pd", "quadrupole_coupling_size_MHz": 108, "highest_NQR_line_MHz": 32.4}, "Ag": {"Vzz_1e21_V_per_m2": -6.25, "asymmetry": 0.13}}}, "structure": {"cell": {"a": 4.586, "b": 11.774, "c": 4.591}, "sites": [["Zr", "4i", 0, 0.3407, 0], ["Zr", "4j", 0, 0.1606, 0.5], ["Pd", "2a", 0, 0, 0], ["Ag", "2c", 0.5, 0, 0.5]], "relaxed_in": "r²SCAN", "starting_structure": "a calculated one from the Open Quantum Materials Database"}, "ground_state": {"method": "r²SCAN", "program": "our DFT code", "energy_above_hull_meV_per_atom": 12, "magnetic_order": "none"}, "notes_on_the_results": {"notes": ["By Löwdin's projections, Pd's d orbitals hold 9.31 electrons, and dxy + dx²−y² − (dxz + dyz)/2 − dz² is −0.02, with z along the axis of Vzz. These counts move charge from anions to cations, so they compare only between sites with like neighbours, and to about 0.03 electron. A positive imbalance makes Vzz more positive, but uneven p orbitals, which aren't counted, often outweigh it.", "At Zr1, Zr2 and Ag, a coarser mesh of k-points may change the gradient by up to a quarter, or by 0.04 × 10²¹ V/m² where it is small.", "Where the asymmetry is near 1, Vzz's sign and axis say little.", "The remaining notes are on the crystal's structure and ground state.", "The crystal lies 12 meV per atom above another structure of this formula, one from OQMD in space group P4/mmm."]}, "run_times": {"this_property": ["Our DFT code, r²SCAN single point with electric field gradients (6 atoms, 3,240 k-points): 17 s on 16 vCPUs (AMD EPYC).", "Our DFT code, r²SCAN single point with electric field gradients (6 atoms, 1,512 k-points): 36 s on 4 vCPUs (AMD EPYC).", "Our DFT code, r²SCAN single point (6 atoms, 864 k-points): 25 s on 4 vCPUs (AMD EPYC).", "Together these used 8.6 vCPU-minutes."]}}